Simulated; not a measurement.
{"formula": "Mg2Hg2SF6", "space_group": "Fd-3m", "property": "relaxed structure and formation energy", "method": {"name": "r²SCAN", "program": "dft", "known_error": "On oxides and halides in our tests, it missed measured formation enthalpies by 0.07 eV per atom and volumes by 1% on average. Its competing phases and elements may have used any of our builds. Put on one zero, their energies agreed within 0.13 meV per atom in nine of ten, but about one magnetic run in fifty ended in another state."}, "notes": ["A learned potential took the relaxation's first steps, and DFT finished it. No distortion of lower symmetry was looked for, except any that an order of spins or orbitals brings, so the crystal may be unstable against one.", "The values with spin–orbit coupling rest on a further run, with no atom moved. All the others leave it out.", "The hull is built from a list of measured and predicted phases of these elements, in the same method. Most of those were relaxed by a learned potential and then loosely by DFT, which in a few left the potential's cell as it was.", "Our list of phases has no other structure of this formula, so none was compared.", "The gap of a halide in r²SCAN is typically 25 to 35% too narrow, by our tests.", "With spin–orbit coupling a gap in r²SCAN is usually too narrow, so it needn't be nearer the real one than the gap without."], "structure": {"origin_choice": 2, "cell": {"a": 10.707}, "sites": [["Mg", "16c", 0, 0, 0], ["Hg", "16d", 0.5, 0.5, 0.5], ["S", "8b", 0.375, 0.375, 0.375], ["F", "48f", 0.3168, 0.125, 0.125]], "relaxed_in": "r²SCAN", "before_relaxation": {"source": "a guess, made by putting other elements into another crystal's structure, and relaxing or resizing it with learned potentials", "space_group": "Fd-3m", "origin_choice": 2, "cell": {"a": 10.714}, "sites": [["Mg", "16c", 0, 0, 0], ["Hg", "16d", 0.5, 0.5, 0.5], ["S", "8b", 0.375, 0.375, 0.375], ["F", "48f", 0.3168, 0.125, 0.125]]}}, "values": {"formation_energy_eV_per_atom": -2.62, "energy_above_hull_meV_per_atom": 0, "cohesive_energy_eV_per_atom": 3.76, "band_gap_eV": 3.22, "gap_is_direct": false, "least_direct_gap_eV": 3.45, "density_g_per_cm3": 6.45, "volume_Å3_per_atom": 13.95, "magnetic_order": "none", "formation_energy_with_spin_orbit_eV_per_atom": -2.619, "band_gap_with_spin_orbit_eV": 3.1, "least_direct_gap_with_spin_orbit_eV": 3.26, "dimensions_of_bonding": 3, "is_polar": false, "nearest_neighbours_Å": {"Mg–F": 2.02, "Hg–S": 2.32}, "neighbours": {"Mg": "6 F at 2.02 Å [MgF₆ octahedron]", "Hg": "2 S at 2.32 Å (180° apart) and 6 F at 2.73 Å", "S": "4 Hg at 2.32 Å", "F": "2 Mg at 2.02 Å (139° apart) and 2 Hg at 2.73 Å"}, "shortest_distances_of_other_pairs_Å": {"Mg–Mg": 3.79, "Mg–Hg": 3.79, "Hg–Hg": 3.79}, "lowest_mixture_of_other_formulas": [{"formula": "MgF2", "space_group": "P4_2/mnm", "share_of_atoms": 0.545, "formation_energy_eV_per_atom": -3.835, "structure_is_from": "the Materials Project"}, {"formula": "Hg3S2F2", "space_group": "I2_13", "share_of_atoms": 0.294, "formation_energy_eV_per_atom": -0.899, "structure_is_from": "the Materials Project"}, {"formula": "HgF", "space_group": "I4/mmm", "share_of_atoms": 0.112, "formation_energy_eV_per_atom": -1.358, "structure_is_from": "the Materials Project"}, {"formula": "SF6", "space_group": "P-3m1", "share_of_atoms": 0.049, "formation_energy_eV_per_atom": -1.915, "structure_is_from": "the Materials Project"}], "energy_above_that_mixture_meV_per_atom": -18}, "notes_on_the_results": {"notes": ["Through its 6 F, Mg shares edges with 6 Hg, and corners with 6 Mg (Mg–F–Mg 139°). Through its 2 S and 6 F, Hg shares edges with 6 Mg and 6 Hg.", "The formation energy is relative to hcp Mg, solid Hg, orthorhombic S₈ and F₂ molecules.", "The relaxed crystal is itself among the listed phases, one built by analogy with a form of Hg₂Mn₂SF₆.", "No moments survive from a start with parallel spins.", "The band gap is indirect, from L to Γ. The least direct gap lies at Γ."]}, "run_times": {"relaxation_and_ground_state": ["The learned potential PET-MAD, first guess at the structure, which DFT may not use (22 atoms): 20 s on 4 vCPUs (Intel Xeon).", "r²SCAN single point, 3 runs (22 atoms): from 8 s (5×5×5 k-mesh) to 20 s (3×3×3 k-mesh, spin-polarised) on 4 vCPUs, summing to 36 s.", "r²SCAN relaxation (22 atoms, 3×3×3 k-mesh, 4 steps): 13 s on 4 vCPUs (AMD EPYC).", "r²SCAN single point with band energies, 2 runs (22 atoms, 3×3×3 k-mesh): 6 s (bands at 5 k-points) and 16 s (bands at 21 k-points) on 4 vCPUs.", "r²SCAN+SOC single point with band energies, 2 runs (22 atoms, 3×3×3 k-mesh): 13 s (bands at 8 k-points) and 17 s (with a search for the band edges over many further k-points) on 16 vCPUs (Intel Xeon).", "Together these used 14 vCPU-minutes."]}}